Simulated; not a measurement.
{"formula": "C13H10BrNO", "space_group": "P-1", "property": "effective masses", "method": {"name": "r²SCAN+rVV10 without spin–orbit coupling or phonons, as the bare bands' conductivity masses, averaged over each edge's carriers at 300 K", "program": "The DFT code and BoltzTraP2 26.3.1"}, "notes": ["A carrier's mass is the harmonic mean over directions.", "The distance to the next band is the least at one k-point, among the states within 0.1 eV of the edge.", "A density-of-states mass gives the effective density of states at 300 K, and can lie under the conductivity mass where a band isn't parabolic.", "Coordinates of k are in the reciprocal axes of the conventional cell.", "The remaining notes are on the crystal's structure and ground state.", "In a crystal of molecules, the gap in r²SCAN+rVV10 was typically 35 to 45% narrower than by G₀W₀ in our tests."], "values": {"electron_mass_mₑ": 5.2, "electron_masses_by_direction_mₑ": {"at 5° from [011]": 3.3, "at 4° from the normal to the bc plane": 4.4, "at 14° from b": 25}, "electron_density_of_states_mass_mₑ": 9.8, "effective_density_of_conduction_states_at_300_K_per_cm3": 7.6e+20, "conduction_bottom_at": "near k = (0.43, 0.11, −0.22)", "distance_to_the_next_conduction_band_eV": 0.0, "hole_mass_mₑ": 8.3, "hole_masses_by_direction_mₑ": {"at 12° from [111]": 5.6, "at 3° from a": 6.6, "at 25° from b": 33}, "hole_density_of_states_mass_mₑ": 6.7, "effective_density_of_valence_states_at_300_K_per_cm3": 4.3e+20, "valence_top_at": "Γ", "distance_to_the_next_valence_band_eV": 0.01}, "structure": {"cell": {"a": 5.361, "b": 7.397, "c": 13.789, "alpha": 104.55, "beta": 100.84, "gamma": 90.07}, "sites": [["C", "2i", 0.0203, 0.4236, 0.1582], ["C", "2i", 0.0762, 0.5, 0.6728], ["C", "2i", 0.1394, 0.5929, 0.7755], ["C", "2i", 0.1498, 0.6102, 0.3652], ["C", "2i", 0.2043, 0.9861, 0.6582], ["C", "2i", 0.2047, 0.0901, 0.7572], ["C", "2i", 0.2454, 0.533, 0.1964], ["C", "2i", 0.3126, 0.6259, 0.2993], ["C", "2i", 0.3788, 0.018, 0.1868], ["C", "2i", 0.3804, 0.1193, 0.2864], ["C", "2i", 0.4119, 0.881, 0.6357], ["C", "2i", 0.4123, 0.0852, 0.8334], ["C", "2i", 0.4253, 0.7715, 0.5303], ["H", "2i", 0.0315, 0.6467, 0.9224], ["H", "2i", 0.0394, 0.7237, 0.5012], ["H", "2i", 0.0416, 0.9911, 0.599], ["H", "2i", 0.0464, 0.1745, 0.7745], ["H", "2i", 0.2044, 0.5076, 0.6217], ["H", "2i", 0.2183, 0.0201, 0.1263], ["H", "2i", 0.2203, 0.2015, 0.3042], ["H", "2i", 0.315, 0.6782, 0.8035], ["H", "2i", 0.3707, 0.5492, 0.1456], ["H", "2i", 0.4862, 0.7122, 0.3279], ["O", "2i", 0.3694, 0.26, 0.497], ["N", "2i", 0.1955, 0.7096, 0.4686], ["Br", "2i", 0.4075, 0.2271, 0.9684]], "relaxed_in": "r²SCAN+rVV10", "starting_structure": "a measured one from the Crystallography Open Database"}, "ground_state": {"method": "r²SCAN+rVV10", "program": "dft", "energy_above_hull_meV_per_atom": 227, "magnetic_order": "none"}, "notes_on_the_results": {"notes": ["The conduction band comes within 0.02 eV of its bottom at Γ too."], "on_the_method": {"known_error": "We have no test on crystals of molecules or on bands as narrow as its electrons' and holes', whose masses depend strongly on the functional, and whose real carriers often hop as small polarons."}}, "run_times": {"this_property": ["r²SCAN+rVV10 single point with band energies, 6 runs (52 atoms, 24 k-points): from 8 s (bands at 1 k-point) to 57 s (bands at 320 k-points) on 16 vCPUs, summing to 3.6 min.", "BoltzTraP2, band interpolation and Boltzmann transport (52 atoms, 5 bands, 580 irreducible k-points): 6 s on 4 vCPUs (Intel Xeon).", "Together these used 58 vCPU-minutes."]}}